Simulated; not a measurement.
{"formula": "LaRh3Ga2", "space_group": "P6/mmm", "property": "relaxed structure and formation energy", "method": {"name": "r²SCAN", "program": "dft", "known_error": "On alloys and other crystals with few anions or none in our tests, it missed measured formation enthalpies by 0.05 eV per atom and volumes by 1.5% on average."}, "notes": ["A learned potential took the relaxation's first steps, and DFT finished it. No distortion of lower symmetry was looked for, except any that an order of spins or orbitals brings, so the crystal may be unstable against one.", "The hull is built from a list of measured and predicted phases of these elements, in the same method. Most of those were relaxed by a learned potential and then loosely by DFT, which in a few left the potential's cell as it was.", "In our tests the cohesive energies of 22 transition metals missed by 0.4 eV per atom on average, and a compound carries its elements' errors in proportion.", "The states at the Fermi level are averaged over about 0.1 eV.", "The formation energy is relative to double hcp La, fcc Rh and α-Ga."], "structure": {"cell": {"a": 5.654, "c": 3.79}, "sites": [["La", "1a", 0, 0, 0], ["Rh", "3g", 0.5, 0, 0.5], ["Ga", "2c", "1/3", "2/3", 0]], "relaxed_in": "r²SCAN", "before_relaxation": {"source": "a calculated one from the Materials Project", "space_group": "P6/mmm", "cell": {"a": 5.677, "c": 3.769}, "sites": [["La", "1a", 0, 0, 0], ["Rh", "3g", 0.5, 0, 0.5], ["Ga", "2c", "1/3", "2/3", 0]]}}, "values": {"formation_energy_eV_per_atom": -0.872, "energy_above_hull_meV_per_atom": 0, "cohesive_energy_eV_per_atom": 5.19, "band_gap_eV": 0.0, "states_at_fermi_level_per_eV_per_atom": 0.53, "unenhanced_sommerfeld_coefficient_mJ_per_K2_per_mol_of_atoms": 1.25, "density_g_per_cm3": 9.29, "volume_Å3_per_atom": 17.49, "magnetic_order": "none", "dimensions_of_bonding": 3, "is_polar": false, "nearest_neighbours_Å": {"Rh–Ga": 2.5, "La–Ga": 3.26}, "neighbours": {"La": "6 Ga at 3.26 Å, 12 Rh at 3.40 Å and 2 La at 3.79 Å", "Rh": "4 Ga at 2.50 Å, 4 Rh at 2.83 Å and 4 La at 3.40 Å", "Ga": "6 Rh at 2.50 Å, 3 La at 3.26 Å and 3 Ga at 3.26 Å"}, "lowest_mixture_of_other_formulas": [{"formula": "La2Rh5Ga4", "space_group": "Fmmm", "share_of_atoms": 0.611, "formation_energy_eV_per_atom": -0.85, "structure_is_from": "Alexandria"}, {"formula": "RhGa", "space_group": "Pm-3m", "share_of_atoms": 0.222, "formation_energy_eV_per_atom": -0.727, "structure_is_from": "the Materials Project"}, {"formula": "LaRh2", "space_group": "Fd-3m", "share_of_atoms": 0.167, "formation_energy_eV_per_atom": -0.731, "structure_is_from": "the Materials Project"}], "energy_above_that_mixture_meV_per_atom": -70}, "notes_on_the_results": {"notes": ["Another structure of this formula, one from OQMD in space group Imma, lies 1 meV per atom below the crystal, which counts as a tie, and has nearly the same volume.", "The relaxed crystal is itself among the listed phases, one from the Materials Project, and the Materials Project or the COD lists a sample in its space group.", "No lower state came from starting with parallel or opposed spins."]}, "run_times": {"relaxation_and_ground_state": ["r²SCAN single point, 12 runs: from 4 s (6 atoms, 490 k-points, light settings) to 24 s (12 atoms, 245 k-points, spin-polarised, light settings) on 4 vCPUs, summing to 2.2 min.", "r²SCAN single point, 2 runs (12 atoms, spin-polarised, light settings): 25 s (240 k-points) and 52 s (216 k-points) on 16 vCPUs (AMD EPYC).", "r²SCAN relaxation (6 atoms, 490 k-points, 5 steps): 33 s on 4 vCPUs (Intel Xeon).", "r²SCAN relaxation (6 atoms, 1,053 k-points, 5 steps): 28 s on 16 vCPUs (AMD EPYC).", "r²SCAN single point with band energies (6 atoms, 539 k-points, bands at 185 k-points): 9 s on 4 vCPUs (AMD EPYC).", "Together these used 40 vCPU-minutes."]}}